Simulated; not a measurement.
{"formula": "VWPt4", "space_group": "P4/mmm", "property": "plasma frequency and Fermi velocity", "method": {"name": "r²SCAN", "program": "The DFT code and BoltzTraP2 26.3.1", "known_error": "In our tests on 28 metals, its plasma frequencies missed the measured ones by 13% in the median and were mostly too high, most of all in the magnets Fe and FeSn, at 1.7 and 2.6 times the measured."}, "notes": ["BoltzTraP2 interpolated the bands from 5225 irreducible k-points. The sums over the Fermi surface are at 300 K, without spin–orbit coupling. The plasma frequency is Drude's, unscreened. All electrons are taken to have one mean free path λ, which isn't calculated. Correlations that make electrons heavier are left out.", "These are the figures of the magnetic order that is given, and can change much with that order."], "caution": "The crystal's structure or ground state is in some doubt; see the notes after the results.", "values": {"plasma_frequency_eV": 5.07, "rms_fermi_velocity_1e5_m_per_s": 4.97, "resistivity_times_mean_free_path_1e-16_ohm_m2": 11.7, "lowest_plasma_frequency_eV": 2.78, "highest_plasma_frequency_eV": 5.89, "resistivity_times_mean_free_path_along_best_axis_1e-16_ohm_m2": 8.96, "resistivity_times_mean_free_path_along_worst_axis_1e-16_ohm_m2": 29.9}, "structure": {"cell": {"a": 2.753, "c": 11.864}, "sites": [["V", "1a", 0, 0, 0], ["W", "1d", 0.5, 0.5, 0.5], ["Pt", "2g", 0, 0, 0.3379], ["Pt", "2h", 0.5, 0.5, 0.1554]], "relaxed_in": "r²SCAN", "starting_structure": "a calculated one from the Alexandria database"}, "ground_state": {"method": "r²SCAN", "program": "dft", "energy_above_hull_meV_per_atom": 33, "magnetic_order": "antiferromagnetic"}, "notes_on_the_results": {"notes": ["The plasma frequency is 5.89 eV in the ab plane and 2.78 along c, with a root mean square of 5.07. On their own k-mesh, these sums have 0.60 states per eV and atom at the Fermi level.", "The resistivity times λ is 8.96 × 10⁻¹⁶ Ω m² in the ab plane and 29.9 along c, with a harmonic mean of 11.7.", "The remaining notes are on the crystal's structure and ground state.", "Only some starts reach its moments, and DFT often gives such a metal moments that the real one lacks, so this one's may not be real."]}, "run_times": {"this_property": ["r²SCAN single point with band energies, 27 runs (12 atoms, 784 k-points, spin-polarised): from 26 s (bands at 51 k-points) to 2.0 min (bands at 371 k-points) on 16 vCPUs, summing to 22 min.", "BoltzTraP2, band interpolation and Boltzmann transport, 5 runs (12 atoms): from 10 s (24 bands, 51 irreducible k-points) to 59 s (24 bands, 1,872 irreducible k-points) on 4 vCPUs (AMD EPYC), summing to 2.0 min.", "BoltzTraP2, band interpolation and Boltzmann transport (12 atoms, 24 bands, 5,225 irreducible k-points): 5.2 min on 32 vCPUs (AMD EPYC).", "Together these used 8.8 vCPU-hours."]}}